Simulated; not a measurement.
{"guest": "C", "face": "Ir(211)", "about": "C on the face and between the atoms under it. That bears on whether it gathers at the face of a growing film of Ir, or is buried in it. The face was cut from the crystal with a = 3.86 Å. It has (111) terraces three atoms wide, between (100) steps.", "coverage": "1 C atom in the cell, or 1.4 on each nm²", "method": "Plane-wave PAW DFT in VASP 6.6.1, with its usual datasets at 450 eV. rev-vdW-DF2 made the structures, from the proposals of the learned potential PET-MAD. RPBE, BEEF-vdW and r²SCAN+rVV10 are single points on those, with all lengths scaled to each one's own lattice. The face is an ideal one, in a small cell with no other defect, and energies are electronic unless they say otherwise. The slab is Ir56, 10.1 Å thick with its lowest 16 atoms held, in a cell of 0.73 nm² by 23.7 Å. Its k-mesh is 3×3 for structures and 4×4 shifted for energies, which are extrapolated from a Gaussian smearing of 0.2 eV, and have a dipole correction. The slab's runs have no spin, and each state was tested for a magnet from one start in rev-vdW-DF2. Against rev-vdW-DF2's, lengths are +0.7% in RPBE, +0.6% in BEEF-vdW, -0.4% in r²SCAN+rVV10. A depth is measured from the surface that a ball of radius 4 Å traces as it rolls over the film's nuclei. An atom is on the face where that is negative, shallow down to 2.15 Å, and deep from there to 4.3 Å.", "search": "PET-MAD relaxed 224 starts of the atom, on the face and under it, and found 34 minima that leave the other atoms on their sites. DFT relaxed the lowest few of each zone, and also started in up to three shallow holes where PET-MAD has no minimum. A zone's state is the lowest that ended there. Any structure in which whole planes of the film had slid was set aside, even if lower, since these values are for the unfaulted film. PET-MAD then tried 96 bands between near minima, and 48 pushes of the atom. A top is the highest saddle that DFT converged on the lowest route that was found between two states, and was followed down on both sides. A route may begin at any site on the face whose depth is less than −0.8 Å, since moves along the face are taken to be easier. A lower state or route may exist, and a hop this near the face needn't have the bulk's barrier. Last, as a test, each buried state with a film atom over 0.6 Å off its clean site was shaken at random, by about 0.08 Å an atom, and relaxed again. One such shake can miss an unstable state.", "known_errors": ["Our check against measurements, mostly quoted ones, had only lone atoms in pure metals, with no halogen and only two on a lattice site. It added the interstitials' zero-point energies. For the deepest H's energy against the enthalpy of solution in the bulk, in 14 cases (H), rev-vdW-DF2 was off by a mean 0.11 eV (24% of their mean size), and by 21% in the changes between them, which met our mark. The first figure is 42% in RPBE, 52% in BEEF-vdW and 23% in r²SCAN+rVV10. For the face's state against the deepest, beside the enthalpy of segregation, in 15 cases (C, S, Si and H), rev-vdW-DF2 was off by a mean 0.29 eV (23% of their mean size), and by 56% in the changes between them, which missed our mark. The first figure is 25% in RPBE, 25% in BEEF-vdW and 30% in r²SCAN+rVV10. Those on a lattice site were off by 0.70 eV (50%) and 0.75 eV (79%), against measurements that we had marked beforehand as weak.", "For the barriers against measured ones, most of which are of diffusion in the bulk and were set beside the inner hop's, in 15 cases (C, H, N and O), rev-vdW-DF2 was off by a mean 0.24 eV (18% of their mean size), and by 34% in the changes between them, which missed our mark. The first figure is 17% in RPBE, 19% in BEEF-vdW and 19% in r²SCAN+rVV10.", "In random samples, the differences between a case's states and tops moved by a mean 0.01 eV (1% of their mean size) and at most 0.10 eV, in 174 cases, with two more k-points each way in rev-vdW-DF2. Lone atoms' formation energies then moved by a mean 0.01 eV (1% of their mean size) and at most 0.14 eV, in 171 cases. The Bader charges' grid wasn't tested.", "Our DFT code, a second code with its own datasets, differed on the energies between states and tops by a mean 0.02 eV (1% of their mean size) and at most 0.14 eV, in 122 cases, and in r²SCAN+rVV10 by a mean 0.02 eV (1% of their mean size) and at most 0.15 eV, in 122 cases. It didn't repeat the formation energies.", "On lattice sites, a larger slab moved those differences in rev-vdW-DF2 by a mean 0.11 eV (13% of their mean size) and at most 0.53 eV, in 18 cases, and the formation energies by a mean 0.09 eV (5% of their mean size) and at most 0.59 eV, in 20 cases.", "Between the atoms, a larger slab moved those differences in rev-vdW-DF2 by a mean 0.08 eV (4% of their mean size) and at most 0.37 eV, in 9 cases, and the formation energies by a mean 0.05 eV (4% of their mean size) and at most 0.20 eV, in 9 cases.", "With three times the starts, on the same potential, 1 of 119 states and 1 of 15 tops were new or over 0.05 eV lower."], "states": {"on the face": {"formation_energy_eV": {"from": "CH4 less 2 H2, in the gas", "rev-vdW-DF2": 1.22, "RPBE": 1.5, "BEEF-vdW": 1.31, "r²SCAN+rVV10": 1.32, "range": "0.28 eV, 21% of their mean size", "signs": "agree"}, "in_rev-vdW-DF2": {"depth_Å": -1.33, "height_over_the_clean_face's_outermost_atoms_Å": 0.79, "nearest_neighbours_Å": {"Ir": [1.93, 1.93, 1.98]}, "bader_charge_e": -0.44, "largest_move_of_a_film_atom_Å": 0.18, "strain_energy_of_the_film_without_its_guests_on_the_structures_mesh_eV": 0.43, "wavenumbers_cm-1": "506 571 589", "it_and_its_neighbours_Å": "C 0.00 0.00 0.79; Ir 1.72 0.49 0.07; Ir -0.14 -1.79 0.07; Ir -1.03 0.84 -0.67"}}, "shallow": {"formation_energy_eV": {"from": "CH4 less 2 H2, in the gas", "rev-vdW-DF2": 2.4, "RPBE": 2.64, "BEEF-vdW": 2.38, "r²SCAN+rVV10": 2.57, "range": "0.26 eV, 10% of their mean size", "signs": "agree"}, "energy_over_that_on_the_face_eV": {"rev-vdW-DF2": 1.19, "RPBE": 1.14, "BEEF-vdW": 1.06, "r²SCAN+rVV10": 1.24, "range": "0.18 eV, 16% of their mean size", "signs": "agree"}, "in_rev-vdW-DF2": {"depth_Å": 0.2, "height_over_the_clean_face's_outermost_atoms_Å": -0.72, "nearest_neighbours_Å": {"Ir": [1.85, 1.95, 2.08, 2.08]}, "bader_charge_e": -0.38, "largest_move_of_a_film_atom_Å": 0.94, "strain_energy_of_the_film_without_its_guests_on_the_structures_mesh_eV": 1.83, "wavenumbers_cm-1": "321 418 908", "it_and_its_neighbours_Å": "C 0.00 0.00 -0.72; Ir -0.87 0.71 0.76; Ir 1.42 -1.16 -1.39; Ir 0.50 1.35 -2.21; Ir -1.23 -0.76 -2.21"}}, "deep": {"formation_energy_eV": {"from": "CH4 less 2 H2, in the gas", "rev-vdW-DF2": 3.48, "RPBE": 3.77, "BEEF-vdW": 3.47, "r²SCAN+rVV10": 3.83, "range": "0.36 eV, 10% of their mean size", "signs": "agree"}, "energy_over_that_on_the_face_eV": {"rev-vdW-DF2": 2.26, "RPBE": 2.27, "BEEF-vdW": 2.16, "r²SCAN+rVV10": 2.5, "range": "0.34 eV, 15% of their mean size", "signs": "agree"}, "in_rev-vdW-DF2": {"depth_Å": 3.16, "height_over_the_clean_face's_outermost_atoms_Å": -3.74, "nearest_neighbours_Å": {"Ir": [2.04, 2.04, 2.04, 2.05, 2.05, 2.06]}, "bader_charge_e": -0.57, "largest_move_of_a_film_atom_Å": 0.16, "strain_energy_of_the_film_without_its_guests_on_the_structures_mesh_eV": 0.83, "wavenumbers_cm-1": "583 593 597", "it_and_its_neighbours_Å": "C 0.00 0.00 -3.74; Ir -0.01 1.87 -2.93; Ir -1.83 -0.36 -2.93; Ir 0.94 -0.77 -2.10; Ir 0.00 -1.86 -4.61; Ir 1.82 0.38 -4.61; Ir -0.91 0.74 -5.43"}}}, "barriers": {"rates": "By transition-state theory for one atom, at kT/h over the highest in free energy of the top and the two states, with no tunnelling or count of equivalent paths. Only that atom vibrates, harmonically and as in rev-vdW-DF2, with modes under 50 cm⁻¹ raised to that. At a top it has the two modes across its own motion.", "°C": [200, 300, 400], "from the face to the shallow state": {"route": "PET-MAD's route has 1 saddle.", "inward": {"barrier_eV": {"rev-vdW-DF2": 1.23, "RPBE": 1.19, "BEEF-vdW": 1.12, "r²SCAN+rVV10": 1.29, "range": "0.17 eV, 14% of their mean size"}, "rev-vdW-DF2_zero_point_change_to_the_top_eV": -0.02, "rev-vdW-DF2_prefactor_at_300_°C_per_s": "8.2e+12", "log10_rate_constant_per_s": {"rev-vdW-DF2": [0.0, 2.3, 3.9], "RPBE": [0.4, 2.6, 4.2], "BEEF-vdW": [1.1, 3.2, 4.7], "r²SCAN+rVV10": [-0.6, 1.8, 3.4], "range": [1.7, 1.4, 1.3]}}, "outward": {"barrier_eV": {"rev-vdW-DF2": 0.05, "RPBE": 0.05, "BEEF-vdW": 0.06, "r²SCAN+rVV10": 0.04, "range": "0.02 eV, of values near zero"}, "rev-vdW-DF2_zero_point_change_to_the_top_eV": -0.02, "rev-vdW-DF2_prefactor_at_300_°C_per_s": "6.3e+12", "log10_rate_constant_per_s": {"rev-vdW-DF2": [12.5, 12.6, 12.6], "RPBE": [12.4, 12.5, 12.6], "BEEF-vdW": [12.3, 12.4, 12.5], "r²SCAN+rVV10": [12.5, 12.6, 12.6], "range": [0.2, 0.2, 0.1]}}, "top_in_rev-vdW-DF2": {"depth_Å": 0.06, "height_over_the_clean_face's_outermost_atoms_Å": -0.6, "nearest_neighbours_Å": {"Ir": [1.84, 1.94, 2.03]}, "bader_charge_e": -0.38, "largest_move_of_a_film_atom_Å": 0.95, "strain_energy_of_the_film_without_its_guests_on_the_structures_mesh_eV": 1.82, "wavenumbers_cm-1": "455 921", "it_and_its_neighbours_Å": "C 0.00 0.00 -0.60; Ir -1.14 0.48 0.76; Ir 1.20 -1.30 -1.39; Ir 0.28 1.21 -2.21"}, "minima_on_its_two_sides_in_rev-vdW-DF2": {"outer": {"is": "on the face", "depth_Å": -0.92, "eV_against_the_top_on_the_structures_mesh": -1.08}, "inner": {"is": "shallow", "depth_Å": 0.2, "eV_against_the_top_on_the_structures_mesh": -0.05}}}, "from the shallow state to the deep state": {"route": "PET-MAD's route has 4 saddles, of which DFT tried the highest 2. DFT tried the tops of 3 routes.", "inward": {"barrier_eV": {"rev-vdW-DF2": 2.57, "RPBE": 2.53, "BEEF-vdW": 2.51, "r²SCAN+rVV10": 2.74, "range": "0.23 eV, 9% of their mean size"}, "rev-vdW-DF2_zero_point_change_to_the_top_eV": 0.0, "rev-vdW-DF2_prefactor_at_300_°C_per_s": "5.0e+12", "log10_rate_constant_per_s": {"rev-vdW-DF2": [-14.7, -9.9, -6.6], "RPBE": [-14.3, -9.6, -6.3], "BEEF-vdW": [-14.0, -9.4, -6.1], "r²SCAN+rVV10": [-16.5, -11.4, -7.8], "range": [2.5, 2.0, 1.7]}}, "outward": {"barrier_eV": {"rev-vdW-DF2": 1.5, "RPBE": 1.4, "BEEF-vdW": 1.41, "r²SCAN+rVV10": 1.48, "range": "0.10 eV, 7% of their mean size"}, "rev-vdW-DF2_zero_point_change_to_the_top_eV": 0.0, "rev-vdW-DF2_prefactor_at_300_°C_per_s": "7.1e+12", "log10_rate_constant_per_s": {"rev-vdW-DF2": [-3.1, -0.3, 1.7], "RPBE": [-2.0, 0.6, 2.4], "BEEF-vdW": [-2.1, 0.5, 2.4], "r²SCAN+rVV10": [-2.9, -0.1, 1.8], "range": [1.1, 0.9, 0.7]}}, "top_in_rev-vdW-DF2": {"depth_Å": 2.4, "height_over_the_clean_face's_outermost_atoms_Å": -3.02, "nearest_neighbours_Å": {"Ir": [1.86, 1.88, 1.88]}, "bader_charge_e": -0.44, "largest_move_of_a_film_atom_Å": 0.32, "strain_energy_of_the_film_without_its_guests_on_the_structures_mesh_eV": 1.89, "wavenumbers_cm-1": "803 894", "it_and_its_neighbours_Å": "C 0.00 0.00 -3.02; Ir -0.22 0.18 -4.86; Ir -1.14 -1.09 -2.00; Ir 0.84 1.34 -2.00"}, "minima_on_its_two_sides_in_rev-vdW-DF2": {"outer": {"is": "shallow", "depth_Å": 1.7, "eV_against_the_top_on_the_structures_mesh": -2.1}, "inner": {"is": "deep", "depth_Å": 2.5, "eV_against_the_top_on_the_structures_mesh": -0.79}}}}, "run_times": ["rev-vdW-DF2 single points on a crystal at several volumes in VASP (1 atoms): 359 s on 16 vCPUs (AMD EPYC).", "RPBE single points on a crystal at several volumes in VASP (1 atoms): 35 s on 16 vCPUs (AMD EPYC).", "BEEF-vdW single points on a crystal at several volumes in VASP (1 atoms): 226 s on 16 vCPUs (Intel Xeon).", "r²SCAN+rVV10 single points on a crystal at several volumes in VASP (1 atoms): 80 s on 16 vCPUs (AMD EPYC).", "a search with the learned potential PET-MAD, 6 runs (56 to 57 atoms): 13 to 2,466 s each on 16 vCPUs (AMD EPYC, Intel Xeon).", "rev-vdW-DF2 relaxation of a slab in VASP, with the learned potential PET-MAD choosing the steps, 15 runs (56 to 57 atoms): 478 to 1,726 s each on 16 vCPUs (AMD EPYC, Intel Xeon).", "rev-vdW-DF2 single point on a slab in VASP, with Bader's charges by critic2, 6 runs (56 to 57 atoms): 443 to 913 s each on 16 vCPUs (AMD EPYC, Intel Xeon).", "RPBE, BEEF-vdW and r²SCAN+rVV10 single points on a slab in VASP, 6 runs (56 to 57 atoms): 2,494 to 4,245 s each on 16 vCPUs (AMD EPYC, Intel Xeon).", "rev-vdW-DF2 test for spin in VASP (56 atoms): 1,859 s on 16 vCPUs (AMD EPYC).", "rev-vdW-DF2 test for spin, force constants of a guest, and single point without it in VASP, 5 runs (57 atoms): 2,726 to 3,946 s each on 16 vCPUs (AMD EPYC, Intel Xeon).", "rev-vdW-DF2 search for a saddle in VASP, with the learned potential PET-MAD choosing the steps, 5 runs (57 atoms): 980 to 2,016 s each on 16 vCPUs (AMD EPYC, Intel Xeon).", "rev-vdW-DF2 relaxations from a saddle's two sides in VASP, with the learned potential PET-MAD choosing the steps, 2 runs (57 atoms): 2,455 to 3,320 s each on 16 vCPUs (AMD EPYC).", "rev-vdW-DF2 relaxation of a molecule, and its single points in four functionals, in VASP, 2 runs (2 to 5 atoms): 132 to 153 s each on 16 vCPUs (AMD EPYC)."]}